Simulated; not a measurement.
{"formula": "LaZn3As3", "space_group": "Pnma", "property": "point defect", "of": {"defect": "Pr on La's site"}, "method": {"name": "HSE06 supercell at one k-point, with the atoms held where r²SCAN left them after a search in PBEsol, and corrected for its size, with the 4f electrons of Pr held in the core, as many as Pr³⁺ has", "program": "VASP 6.6.1, with our DFT code for the band gap and the permittivities, and pydefect 0.10.1 for the correction", "known_error": "This sort of defect wasn't checked systematically, but donors' levels deeper than 0.1 eV were 0.3 eV from measured ones on average, and anion vacancies' 0.5 eV; any level at which the 4f shell of Pr gains or loses an electron is missing, and so is any charge that needs one."}, "notes": ["Charges from +2 to −2 were calculated, in a supercell of 84 atoms whose images lie 11.6 Å apart. There, at one mean-value k-point, away from Γ, VASP relaxed 15 defect structures with PBEsol, and then, with r²SCAN, the best at each charge that the defect held. A relaxation stops, often at its first step in the second functional, once it is predicted to gain under 4 meV more in the first or 8 meV in the second, and that gain is counted. One that runs out of steps may have up to 50 meV left. The size correction (after Kumagai and Oba) uses a static permittivity of 23 to 32 by axis, from our DFT code's perturbation theory with r²SCAN. That functional gives this crystal a direct gap of only 0.50 eV, so the permittivity is a rough one, from a coarse k-mesh that avoids the points of high symmetry.", "VASP then ran HSE06 on one of the defect's structures and on the perfect cell, with the atoms held. Those are the states that were stable in r²SCAN or might become so, and the hybrid hasn't tested any other charge. The valence-band top is the perfect cell's highest level, moved by r²SCAN's step from its k-point to the true top, and the gap of 0.4 eV is HSE06's by our DFT code.", "An electron that might trap itself beside it wasn't sought. Only the nearest neighbours are listed, so longer bonds may be left out."], "caution": "Some of these results are doubtful; see the notes after them.", "structure": {"cell": {"a": 12.613, "b": 4.1, "c": 11.563}, "sites": [["La", "4c", 0.1622, 0.25, 0.0602], ["Zn", "4c", 0.0511, 0.25, 0.7655], ["Zn", "4c", 0.2211, 0.25, 0.3485], ["Zn", "4c", 0.4339, 0.25, 0.9643], ["As", "4c", 0.138, 0.25, 0.5664], ["As", "4c", 0.3543, 0.25, 0.7634], ["As", "4c", 0.4139, 0.25, 0.382]], "relaxed_in": "r²SCAN", "starting_structure": "a measured one from the Crystallography Open Database"}, "values": {"host_band_gap_eV": 0.44, "stable_charges": [0], "transition_levels": []}, "ground_state": {"method": "r²SCAN", "program": "our DFT code", "energy_above_hull_meV_per_atom": 0, "magnetic_order": "none"}, "notes_on_the_results": {"notes": ["The defect is neutral at every Fermi level, with no level found in the gap. No positive state was found to be stable in the gap. No negative state was found to be stable in the gap.", "Counting from the valence-band top, the study from r²SCAN's energies, in the same gap, has no level in the gap.", "At a charge of 0, it has 7 As at 3.06 to 3.24 Å and 5 Zn at 3.40 to 3.70 Å, where La had 7 As at 3.06 to 3.25 Å and 5 Zn at 3.42 to 3.69 Å.", "The 4f electrons of Pr are held in the core, so any band edge, level or trapping that they would bring is left out. Much of the conduction-band bottom lies on La, whose 4f levels r²SCAN misplaces, so the defect's levels are less sure than usual.", "Another form of this crystal is 3 meV per atom lower, so this one may be unstable to a distortion that this supercell can't hold.", "The remaining notes are on the crystal's structure and ground state.", "In r²SCAN, a gap as narrow as this crystal's is often half the real one, or less."]}, "run_times": {"this_property": ["Our DFT code, r²SCAN single point (28 atoms, 20 k-points): 16 s on 4 vCPUs (Intel Xeon 6975P-C).", "Our DFT code, HSE06 single point with band energies (28 atoms, 24 k-points, bands at 1 k-point): 7.1 min on 32 vCPUs (Intel Xeon).", "Our DFT code, r²SCAN single point with band energies (28 atoms, 32 k-points, bands at 4 k-points): 42 s on 4 vCPUs (Intel Xeon).", "Our DFT code, r²SCAN DFPT permittivity and Born charges with their ground state (28 atoms, 12 k-points): 12 min on 16 vCPUs (Intel Xeon).", "Our DFT code, r²SCAN DFPT Γ-point phonons with their ground state (28 atoms, 12 k-points): 39 min on 16 vCPUs (Intel Xeon).", "pydefect, finite-size charge corrections, 12 runs: 2 to 3 s each on 4 vCPUs, summing to 25 s.", "Its runs, timed or not, include those on the perfect crystal, and the semilocal search for the defect's structures."]}}